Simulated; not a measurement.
{"formula": "PrBiCu2O2Se2", "space_group": "P4mm", "property": "relaxed structure and formation energy", "method": {"name": "r²SCAN", "program": "Our DFT code, and our DFT code for spin–orbit coupling", "known_error": "On compounds of trivalent lanthanides with 4f in the core in our tests, it missed measured volumes by 1.5% and five formation enthalpies by 0.1 eV per atom on average. Its competing phases and elements may have used any of our builds. Put on one zero, their energies agreed within 0.13 meV per atom in nine of ten, but about one magnetic run in fifty ended in another state."}, "notes": ["A learned potential took the relaxation's first steps, and DFT finished it. No distortion of lower symmetry was looked for, except any that an order of spins or orbitals brings, so the crystal may be unstable against one.", "The values with spin–orbit coupling rest on a further run, with no atom moved. All the others leave it out. In our tests on four compounds of Pb, formation energies lay 0.12 eV per atom below measured enthalpies on average without the coupling, and 0.03 below with it.", "The hull is built from a list of measured and predicted phases of these elements, in the same method. Most of those were relaxed by a learned potential and then loosely by DFT, which in a few left the potential's cell as it was.", "A label such as Se1 counts that element's sites, in the structure's order.", "Our list of phases has no other structure of this formula, so none was compared.", "Pr is calculated as trivalent, with its 4f electrons held in the core, so their moment and levels are left out. Its PAW file is pslibrary's, regenerated with an added f projector that was set by agreement with VASP.", "Its two gaps alone don't show whether spin–orbit coupling has inverted the bands.", "r²SCAN puts Cu's and Ag's filled d levels too high, so such a compound's gap is typically 0.6 to 1.1 eV too narrow, and can close.", "With spin–orbit coupling a gap in r²SCAN is usually too narrow, unless the bands are inverted, so it needn't be nearer the real one than the gap without."], "caution": "Some of these results are doubtful; see the notes after them.", "structure": {"cell": {"a": 3.973, "c": 8.911}, "sites": [["Pr", "1a", 0, 0, 0], ["Bi", "1b", 0.5, 0.5, 0.2786], ["Cu", "2c", 0.5, 0, 0.6496], ["O", "2c", 0.5, 0, 0.1487], ["Se", "1a", 0, 0, 0.4852], ["Se", "1b", 0.5, 0.5, 0.8264]], "relaxed_in": "r²SCAN", "before_relaxation": {"source": "a calculated one from the Open Quantum Materials Database", "space_group": "P4mm", "cell": {"a": 3.976, "c": 8.889}, "sites": [["Pr", "1a", 0, 0, 0], ["Bi", "1b", 0.5, 0.5, 0.2812], ["Cu", "2c", 0.5, 0, 0.6472], ["O", "2c", 0.5, 0, 0.1464], ["Se", "1a", 0, 0, 0.479], ["Se", "1b", 0.5, 0.5, 0.824]]}}, "values": {"formation_energy_eV_per_atom": -1.419, "energy_above_hull_meV_per_atom": 0, "band_gap_eV": 0.55, "gap_is_direct": false, "least_direct_gap_eV": 0.58, "density_g_per_cm3": 7.87, "volume_Å3_per_atom": 17.58, "magnetic_order_without_4f_moments": "none", "formation_energy_with_spin_orbit_eV_per_atom": -1.364, "band_gap_with_spin_orbit_eV": 0.31, "least_direct_gap_with_spin_orbit_eV": 0.35, "dimensions_of_bonding": 3, "is_polar": true, "nearest_neighbours_Å": {"Bi–O": 2.3, "Pr–O": 2.39, "Cu–Se": 2.47}, "neighbours": {"Pr": "4 O at 2.39 Å and 4 Se at 3.21 Å", "Bi": "4 O at 2.30 Å and 4 Se at 3.36 Å [1 more Se at 4.03 Å]", "Cu": "4 Se (2 at 2.47 and 2 at 2.54 Å) and 4 Cu at 2.81 Å [CuSe₄ tetrahedron, angles 103 to 112°]", "O": "2 Bi at 2.30 Å and 2 Pr at 2.39 Å", "Se1": "4 Cu at 2.47 Å and 4 Bi at 3.36 Å", "Se2": "4 Cu at 2.54 Å and 4 Pr at 3.21 Å"}, "shortest_distances_of_other_pairs_Å": {"Pr–Cu": 3.7, "Pr–Bi": 3.75, "Bi–Cu": 3.86, "Pr–Pr": 3.97, "Bi–Bi": 3.97}, "lowest_mixture_of_other_formulas": [{"formula": "BiCuOSe", "space_group": "P4/nmm", "share_of_atoms": 0.5, "formation_energy_eV_per_atom": -0.723, "structure_is_from": "the Materials Project"}, {"formula": "PrCuOSe", "space_group": "P4/nmm", "share_of_atoms": 0.5, "formation_energy_eV_per_atom": -2.111, "structure_is_by_analogy": true}], "energy_above_that_mixture_meV_per_atom": -1}, "notes_on_the_results": {"notes": ["With a gap as narrow as this crystal's, r²SCAN can put the wrong valley lowest, as it does in Ge.", "Through its 4 O and 4 Se, Pr shares faces with 4 Pr, edges with 4 Bi and 4 Cu, and corners with 4 Pr and 8 Cu. Through its 4 O and 4 Se, Bi shares faces with 4 Bi, edges with 4 Pr and 4 Cu, and corners with 4 Bi and 8 Cu. Through its 4 Se, Cu shares edges with 2 Pr, 2 Bi and 4 Cu, and corners with 4 Pr, 4 Bi and 4 Cu (Cu–Se–Cu 103 to 107°).", "The strongest bonds, judged by their lengths, form layers, but the longer bonds between those, of which the shortest is Bi–Se at 3.36 Å, add up to enough for the network to count as three-dimensional. They wouldn't if all were about 0.1 Å longer, so calling it three-dimensional says little about how firmly the layers hold.", "The formation energy is relative to double hcp Pr, rhombohedral Bi, fcc Cu, O₂ molecules and trigonal Se.", "Formation energies here have false steps from one lanthanide to the next. In our tests against measurement, and relative to La₂O₃, the sesquioxides in plain r²SCAN are bound too weakly by 0.4 eV for each Pr, 0.25 for Nd and 0.1 for Sm, and too strongly for Tb to Tm. The steps are smaller in alloys. The energy above the hull mostly cancels these steps. r²SCAN binds monovalent Cu in oxides too weakly against divalent Cu and the metal, by about 0.1 eV for each Cu atom in our test against measurement. So it makes Cu₂O unstable against CuO and Cu, though the real one is stable. These calculations overstate the lanthanides' contraction. In our r²SCAN tests against measured cells, insulators' volumes were typically 2% too large with Pr or Nd and 1 to 2% too small with Dy to Tm, against 0.5% too large with Y, La or Lu. Pr's filled 4f level can really lie above the anions' bands, and narrow the gap greatly. Pr₂O₃'s measured optical gap is 3.9 eV (quoted by Boust et al., arXiv:2110.00400), while in our test HSE06 gave 5.3 with Pr's 4f shell frozen.", "No moments survive from a start with parallel spins.", "The band gap is indirect, from Γ to Z. The least direct gap lies at Z.", "The earlier builds can't add it with PAW files that hold 4f electrons in the core. The two runs' gaps are 0.31 eV with the coupling and 0.55 eV without it."]}, "run_times": {"relaxation_and_ground_state": ["The learned potential PET-OMat, first guess at the structure, which DFT may not use (8 atoms): 9 s on 4 vCPUs (AMD EPYC).", "Our DFT code, r²SCAN single point, 2 runs (8 atoms): 11 s (64 k-points, spin-polarised) and 25 s (512 k-points) on 4 vCPUs (Intel Xeon).", "Our DFT code, r²SCAN relaxation, 2 runs (8 atoms): 23 s (294 k-points, 5 steps) and 41 s (128 k-points, 8 steps) on 4 vCPUs (Intel Xeon).", "Our DFT code, r²SCAN single point with band energies, 2 runs (8 atoms, 192 k-points): 12 s (bands at 13 k-points) and 26 s (bands at 105 k-points) on 4 vCPUs (Intel Xeon).", "Our DFT code, r²SCAN single point with band energies (8 atoms, 100 k-points, bands at 10 k-points): 44 s on 4 vCPUs (Intel Xeon).", "Our DFT code, r²SCAN+SOC single point with band energies (8 atoms, 100 k-points, bands at 10 k-points, with a search for the band edges over many further k-points): 66 s on 4 vCPUs (Intel Xeon).", "Together these used 17 vCPU-minutes."]}}